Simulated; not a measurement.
{"formula": "CaMgTaN3", "space_group": "P2_1/m", "property": "orbital make-up of the electronic states", "method": {"name": "r²SCAN, with Löwdin's projections of the states", "program": "our DFT code", "known_error": "In our tests on 61 crystals, our DFT code and VASP agreed within 0.05 eV on a centre and 1 point on a share nine times in ten, but another choice of orbitals often changes a share by 10 to 60% of itself, and typically moves a centre by 0.1 eV, or by 0.3 for an early metal's d and 0.7 for a metal's p."}, "notes": ["Our DFT code projects the states on free atoms' orbitals, made orthogonal by Löwdin's method, and our own script averages over energy, so counts and shares are approximate.", "A shell's centre is the mean energy of the middle 80% of its filled states, over all its element's atoms, and its marks are the means around their 10% and 90% points. Its count includes its share of the bonds, so a formally empty shell has one too.", "What a shell has below the lowest energy that is counted, as in the 2s bands of N, O and F, is left out, so its count can be short.", "Energies are from the valence-band top, and states are counted down to −12 eV. A shell may have gaps between its marks, so its centre is a mean and needn't be a level. Weight in a distant band can pull a mark far out, and the centre too.", "The shares of the highest filled and the lowest empty state are means over any states that are degenerate with them. Those within 0.3 eV can differ, since a flatter band nearby can outweigh that state.", "The rest of the states lies in shells that aren't named, such as most elements' outer s, or in no orbital, as between the atoms. Most metals' empty p shells aren't projected on, so their neighbours' counts and shares take in part of that weight.", "The empty d shell of Ca is projected on for the shares, and not for the counts.", "The d shell of Ca is wide enough to take in part of the neighbours' states, so its weight in the filled states can be too high.", "These states are calculated without spin–orbit coupling, which would split Ta 5d.", "The remaining notes are on the crystal's structure and ground state.", "The gap in r²SCAN is typically 20 to 30% too narrow, by our tests."], "structure": {"cell": {"a": 5.828, "b": 3.136, "c": 7.793, "beta": 91.17}, "sites": [["Ca", "2e", 0.0858, 0.25, 0.3279], ["Mg", "2e", 0.7343, 0.25, 0.0033], ["Ta", "2e", 0.4025, 0.25, 0.6839], ["N", "2e", 0.1356, 0.25, 0.8301], ["N", "2e", 0.4275, 0.25, 0.1758], ["N", "2e", 0.7126, 0.25, 0.4797]], "relaxed_in": "r²SCAN", "starting_structure": "a calculated one from the Alexandria database"}, "values": {"filled_shells": {"Ta 5d": {"electrons_per_atom": 2.7, "centre_eV": -3.48, "lower_mark_eV": -4.9, "upper_mark_eV": -1.7}, "N 2p": {"electrons_per_atom": 4.5, "centre_eV": -2.39, "lower_mark_eV": -4.5, "upper_mark_eV": -0.8}}, "shares_within_0.3_eV_of_the_valence_band_top_percent": {"N 2p": 93, "Ta 5d": 2, "Ca 3d": 2, "the rest": 3}, "shares_within_0.3_eV_of_the_conduction_band_bottom_percent": {"Ta 5d": 52, "N 2p": 21, "Ca 3d": 20, "the rest": 8}, "shares_of_the_highest_filled_state_percent": {"N 2p": 96, "Ta 5d": 1, "Ca 3d": 1, "the rest": 3}, "shares_of_the_lowest_empty_state_percent": {"Ta 5d": 49, "Ca 3d": 22, "N 2p": 21, "the rest": 7}}, "ground_state": {"method": "r²SCAN", "program": "our DFT code", "energy_above_hull_meV_per_atom": 62, "magnetic_order": "none"}, "run_times": {"this_property": ["Our DFT code, r²SCAN single point with density of states, 2 runs (12 atoms, 160 k-points, 1,260-point k-mesh for the density of states): 21 to 25 s each on 16 vCPUs (AMD EPYC).", "Of these, the runs added for the analysis of the shells (methods run: r²SCAN) used 6.7 vCPU-minutes.", "Of these, the runs added for the analysis of the band edges (methods run: r²SCAN) used 5.6 vCPU-minutes.", "A calculation may also rest on runs that weren't added for it."]}}